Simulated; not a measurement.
{"step": "MoCl5* → MoCl4* + Cl*", "covered_by": "I*, 7 in the cell, or 5.6 a nm²", "face": "tetragonal MoSi₂(112)", "about": "Part of a network of reactions for the thermal atomic layer deposition of MoSi2 on itself. The slab was cut from the crystal at rev-vdW-DF2's lattice (a = 3.215, c = 7.867 Å), and is 8.3 Å thick, with its lowest 57% of atoms held and Si outermost. In rev-vdW-DF2 it had the lowest surface energy of 19 endings of 9 low-index faces that aren't polar, each in its smallest cell, at chemical potentials midway between those of the film's equilibria with its two neighbouring solids. In rev-vdW-DF2's tests of this slab with Cl, CO and an adatom, a finer k-mesh than the energies' moved an energy of adsorption by up to 0.02 eV (1.8%), a wider cell (where the site was the same) by 0.03 eV (2.3%), and more held layers by 0.09 eV (7.4%), where the percentages are of those energies' mean size. Its outer atoms shift off their symmetric places, in patterns that lie within 0.02 eV a cell of one another. The film is taken to be this form of the crystal, though it may grow in another, or be amorphous.", "method": "Plane-wave PAW DFT in our DFT code. rev-vdW-DF2 made the structures and vibrations, from starts that learned potentials proposed, and r²SCAN+rVV10, optB88-vdW and RPBE are single points on those structures. optB88-vdW is close kin to rev-vdW-DF2, so their agreement shows little. RPBE has no dispersion, so it binds large fragments too weakly, to the slab and to each other. A star marks what is adsorbed. Energies are electronic, with no zero-point energy unless they say so. PET-MAD ran with D3 dispersion. The slab is Mo24Si60, with its lowest 48 atoms held, in a cell of 1.24 nm² by 27.5 Å, with a dipole correction. Its k-mesh is 2×2 shifted for structures and 3×3 for energies, which are extrapolated from a Gaussian smearing of 0.2 eV. Each energy had a search for lower electronic states. rev-vdW-DF2's also tested for a magnet, and the other methods have spin only where it found one. In a bond or a structure the slab's atoms are marked (s) and the layer's (l), and z is from the slab's highest atom under the layer alone. Atoms count as bonded within 1.22 times the sum of their covalent radii plus 0.1 Å, and hollows of different stacking aren't told apart. Wavenumbers are with the slab held still, so by the reduced mass the stretch of a bond to one of its atoms is too low, by up to about half where that atom is much the lighter. The layer is held still too, so the stretch of a heavy atom's bond to one of its light atoms can be several times too low. The layer's copies are spectators, and whatever the equation names is added to them. Every structure has that same count, which stay whole on the slab but are arranged anew, and its energy is taken against the layer alone, as its own search arranged it, which needn't be the lowest way. What is added can squeeze the spectators into the rest of a small cell, which can cost more than on a wide face at this coverage. Only a metal atom that is added, bare or in a complex, may bond to spectators, and not if one of its ligands is their like. Any other bond to one counts as another species, and so as another step. Whether such a layer would form, or last at a process's temperature, isn't tested here. Each reactant and product is at its lowest found, in a cell of its own with the whole layer. But MoCl5* was sought by landing the free molecule, so a lower form may lie behind a barrier. A path may pass through such a form, and the values still count from the given one.", "the_layer_alone_in_rev-vdW-DF2": {"copies_by_their_bonds": {"I to 1 Si": 6, "I to 1 Mo and 2 Si": 1}, "it_rebuilds_the_face": "It moves atoms of the slab by up to about 1.0 Å."}, "search": "The learned potential PET-MAD began 18 scans and 40 guesses with the bonds half made, tried tops in 64 further arrangements of the spectators, and refined the lowest. DFT tried 3 of its lowest paths, and a lower one may exist. Moves between sites, of the spectators too, are taken to be faster than the step.", "known_errors": ["Against 15 barriers of small molecules on Ru, Rh, Ir and NiAl, derived from measurements (three are those of functionals that match molecular beams, one of them RPBE), the mean absolute error was 0.41 eV (46% of the mean size) in rev-vdW-DF2, 0.50 (55%) in r²SCAN+rVV10, 0.35 (39%) in optB88-vdW and 0.16 (18%) in RPBE. On average rev-vdW-DF2 put the 7 from the gas 0.56 eV (77%) too low, the 5 splittings on the surface 0.29 eV (31%) too low and the 3 recombinations 0.28 eV (22%) too high. In rev-vdW-DF2, 29 differences between them of over 0.2 eV (0.87 on average) were 58% off, and 86% had the right sign. So rev-vdW-DF2 missed our pass mark (0.2 eV and 25%, with differences under 50% off and 85% right in sign). RPBE met it. Trends between faces are barely tested. No measured case had a halogen, a precursor or a large ligand, or was on Mo or a silicide.", "In all 26 whole reactions that were checked against tabulated enthalpies (of metal halides, carbonyls and RuO₄), all four methods put the way from the gaseous precursor to the film too far uphill, by a mean 1.6 to 1.9 eV a molecule (47% to 57% of the mean size). Their spread doesn't show this error, and how it's shared among the steps is unknown.", "That check is of clean faces. Among spectators only two values were checked, water's binding among O on Ru and CO's barrier to burning among O on Rh (with 0.44 of a layer, against the measured 0.5), and the mean absolute error was 0.18 eV (20% of the mean size) in rev-vdW-DF2, 0.33 (37%) in r²SCAN+rVV10, 0.18 (21%) in optB88-vdW and 0.27 (30%) in RPBE. These are too few for a pass.", "A lower arrangement may exist. A fragment that is no step's reactant has seldom had such a start.", "Of 161 random states and tops on covered faces, a search twice as long from another seed found one lower by over 0.1 eV for 29 (18%), by 1.12 eV at most, and only a higher one for 25. It found one for 1 of the 2 that had none.", "In 14 random cases with no spin in the narrower cells, VASP's r²SCAN+rVV10 gave the saddles' heights over their two ends within 0.008 eV of this program's on average (1.0% of their mean size), and 0.04 eV at worst."], "outcome": "The top is a saddle that was converged on DFT's forces, with a negative curvature along its mode. DFT relaxations from its two sides gave the structures before and after it. Those could stop at 0.05 eV/Å, so either may be a shelf and no true minimum.", "top_above_the_reactants_eV": {"covered": {"rev-vdW-DF2": 0.35, "r²SCAN+rVV10": 0.23, "optB88-vdW": 0.24, "RPBE": -0.02, "range": "0.37 eV, 176% of their mean size (0.12 eV without RPBE)"}, "clean": {"rev-vdW-DF2": 0.09, "r²SCAN+rVV10": -0.04, "optB88-vdW": 0.01, "RPBE": -0.14}}, "top_above_the_free_molecule_eV": {"covered": {"rev-vdW-DF2": -0.78, "r²SCAN+rVV10": -1.2, "optB88-vdW": -1.01, "RPBE": 0.82, "range": "2.02 eV, 212% of their mean size (0.42 eV without RPBE)", "signs": "differ, but only by RPBE's"}, "clean": {"rev-vdW-DF2": -3.4, "r²SCAN+rVV10": -3.79, "optB88-vdW": -3.44, "RPBE": -2.05}}, "top_above_the_products_eV": {"covered": {"rev-vdW-DF2": 0.46, "r²SCAN+rVV10": 0.33, "optB88-vdW": 0.11, "RPBE": -1.2, "range": "1.66 eV, 316% of their mean size (0.35 eV without RPBE)"}, "clean": {"rev-vdW-DF2": 0.6, "r²SCAN+rVV10": 0.59, "optB88-vdW": 0.59, "RPBE": 0.56}}, "reaction_energy_eV": {"covered": {"rev-vdW-DF2": -0.11, "r²SCAN+rVV10": -0.1, "optB88-vdW": 0.14, "RPBE": 1.18, "range": "1.29 eV, 337% of their mean size (0.25 eV without RPBE)", "signs": "differ"}, "clean": {"rev-vdW-DF2": -0.51, "r²SCAN+rVV10": -0.63, "optB88-vdW": -0.58, "RPBE": -0.71}}, "rise_of_the_top_from_the_clean_face_eV": {"rev-vdW-DF2": 2.62, "r²SCAN+rVV10": 2.59, "optB88-vdW": 2.43, "RPBE": 2.87, "range": "0.44 eV, 17% of their mean size (0.19 eV without RPBE)", "signs": "agree"}, "rates": {"about": "By transition-state theory, at kT/h over the highest in free energy of the top and the two sides, with no tunnelling, diffusion or count of equivalent paths. Where two fragments meet, a constant is per site, and is to be multiplied by both coverages. The adsorbate's atoms vibrate harmonically on a rigid slab, with imaginary modes and those under 50 cm⁻¹ raised to that, which understates the entropy of what is loosely bound. They leave out the layer's own vibrations and the entropy of its arrangements.", "°C": [200, 300, 400], "forward": {"rev-vdW-DF2_zero_point_change_to_the_top_eV": 0.0, "rev-vdW-DF2_prefactor_over_the_top_at_300_°C_per_s": "8.3e+12", "log10_rate_constant_per_s": {"rev-vdW-DF2": [9.2, 9.9, 10.3], "r²SCAN+rVV10": [10.5, 10.9, 11.2], "optB88-vdW": [9.9, 10.2, 10.5], "RPBE": [-1.3, 1.0, 2.6], "range": [11.8, 9.9, 8.6], "range_without_RPBE": [1.3, 1.0, 0.9]}}, "backward": {"rev-vdW-DF2_zero_point_change_to_the_top_eV": -0.02, "rev-vdW-DF2_prefactor_over_the_top_at_300_°C_per_s": "2.5e+14", "log10_rate_constant_per_s": {"rev-vdW-DF2": [9.7, 10.6, 11.2], "r²SCAN+rVV10": [11.1, 11.7, 12.1], "optB88-vdW": [13.0, 13.1, 13.1], "RPBE": [13.0, 13.1, 13.1], "range": [3.3, 2.5, 1.9], "range_without_RPBE": [3.3, 2.5, 1.9]}}, "from_the_gas": {"about": "Of an ideal gas that is trapped at every collision, and then either leaves or takes this step, on 15 sites a nm². It assumes a free way to where the path begins, which may be a ready hole in the layer, so the real chance may be orders of magnitude lower.", "collisions_per_site_and_s_at_10_Pa": [4900.0, 4400.0, 4100.0], "log10_chance_per_collision_if_the_way_in_is_free": {"rev-vdW-DF2": [0.0, 0.0, 0.0], "r²SCAN+rVV10": [0.0, 0.0, 0.0], "optB88-vdW": [0.0, 0.0, 0.0], "RPBE": [-28.4, -24.3, -21.4], "range": [28.4, 24.3, 21.4], "range_without_RPBE": [0.0, 0.0, 0.0]}}}, "in_rev-vdW-DF2": {"apart": {"MoCl5*": "Cl to 1 Si; Mo to a spectator's I", "MoCl4*": "Mo to 1 Mo and 2 Si; Cl to 1 Si (×2); Mo to a spectator's I", "Cl*": "Cl to 1 Si"}, "along_the_path": {"before": {"eV_against_the_top_on_the_structures_mesh": -0.2, "parting_Mo1–Cl5_Å": 2.64, "bonded": "Cl to 1 Si"}, "top": {"eV_against_the_top_on_the_structures_mesh": 0.0, "parting_Mo1–Cl5_Å": 3.8, "bonded": "Cl to 1 Si"}, "after": {"eV_against_the_top_on_the_structures_mesh": -0.1, "parting_Mo1–Cl5_Å": 4.35, "bonded": "Cl to 1 Si; Mo to a spectator's I"}}, "at_the_top": {"bonds_to_the_slab_Å": {"Cl5–Si(s)": [2.1]}, "own_bonds_Å": {"Mo1–Cl2": 2.25, "Mo1–Cl3": 2.24, "Mo1–Cl4": 2.25, "Mo1–Cl6": 2.25}, "bader_charge_e": -0.83, "bader_charges_e": {"Mo1": 1.71, "Cl2": -0.46, "Cl3": -0.44, "Cl4": -0.48, "Cl5": -0.73, "Cl6": -0.43}, "work_function_eV": {"the_layer_alone": 5.22, "with_it": 5.28}, "moment_of_the_cell_μB": 1.99, "wavenumbers_cm-1": "17i 21 23 32 55 65 85 94 99 101 104 120 155 305 359 401 407 414", "to_the_nearest_spectators_Å": ["Cl4–I(l) 3.54", "Cl5–I(l) 3.56", "Cl2–I(l) 3.57"], "structure_Å": "Mo1 0.00 0.00 4.30; Cl2 -1.11 1.95 4.50; Cl3 -0.98 -1.67 5.44; Cl4 0.62 -0.70 2.26; Cl5 1.80 2.42 1.99; Cl6 1.97 0.32 5.33; Si(s) 1.15 2.31 -0.01; I(l) -0.58 -4.04 2.26; I(l) 4.37 0.05 1.31; I(l) -1.68 2.28 0.99"}}, "notes": ["MoCl5* is bound differently on the clean face (Mo to 2 Mo and 2 Si; Cl to 1 Si (×4)), so the two faces' values are of unlike states.", "The two faces' tops are bound in unlike ways, so their difference includes a change of path.", "Where a top lies below the reactants or the products, the barrier is only the rise to the higher of those.", "In RPBE the reactant lies above the free molecule at this structure, so barriers and rates from that state mean little there."], "doubts": ["The barrier to getting through the layer from the gas has no estimate here, and may be what limits this step.", "Some of these results are doubtful; see the notes after them."], "notes_on_the_results": {"doubts": ["MoCl5*, with the layer, moves an atom of the slab by about 1.15 Å, so it doesn't simply lie on the face as that was cut.", "In rev-vdW-DF2 2 of 5 starts of MoCl5* on the clean face didn't stay as they were. The lowest of those became MoCl* + 4 Cl*, 2.13 eV below the given state, which may be short-lived.", "MoCl4*, with the layer, moves an atom of the slab by about 1.02 Å, so it doesn't simply lie on the face as that was cut.", "On PET-MAD 25 of 112 starts of MoCl4* on the clean face broke up, so it may split as it lands. Its state is only the lowest that stayed whole.", "Cl*, with the layer, moves an atom of the slab by about 0.87 Å, so it doesn't simply lie on the face as that was cut.", "The top, with the layer, moves an atom of the slab by about 0.97 Å, so it doesn't simply lie on the face as that was cut."]}, "run_times": ["a search for a fragment's layers with the learned potential PET-MAD (102 atoms): 2,400 s on 16 vCPUs (AMD EPYC).", "anneals by molecular dynamics, and relaxations with a learned potential, and not DFT (91 atoms): 99 s on one shared H100.", "relaxations with a learned potential, and not DFT (91 atoms): 2 s on one shared H100.", "rev-vdW-DF2 relaxation of a slab in our DFT code, 5 runs (91 atoms): 73 to 114 s each on 16 vCPUs (AMD EPYC).", "rev-vdW-DF2 single point on a slab in our DFT code, with a search for lower electronic states, 4 runs (91 to 97 atoms): 32 to 467 s each on 16 vCPUs (AMD EPYC, Intel Xeon).", "a search for a fragment's poses with the learned potential PET-MAD (90 atoms): 1,091 s on 16 vCPUs (AMD EPYC).", "a search for a step's saddles with the learned potential PET-MAD, 2 runs (90 to 97 atoms): 1,444 to 1,868 s each on 16 vCPUs (AMD EPYC, Intel Xeon).", "a search for a fragment's poses among spectators with the learned potential PET-MAD (97 atoms): 1,616 s on 16 vCPUs (AMD EPYC).", "rev-vdW-DF2 search for a saddle and its ends in our DFT code, with the learned potential PET-MAD choosing the steps (97 atoms): 2,593 s on 16 vCPUs (AMD EPYC).", "r²SCAN+rVV10 single point on a slab in our DFT code, with a search for lower electronic states, 2 runs (91 to 97 atoms): 152 to 963 s each on 16 vCPUs (AMD EPYC, Intel Xeon).", "optB88-vdW single point on a slab in our DFT code, with a search for lower electronic states, 2 runs (91 to 97 atoms): 70 to 224 s each on 16 vCPUs (AMD EPYC).", "RPBE single point on a slab in our DFT code, with a search for lower electronic states, 2 runs (91 to 97 atoms): 124 to 387 s each on 16 vCPUs (Intel Xeon).", "rev-vdW-DF2 force constants of an adsorbate by finite differences in our DFT code (97 atoms): 2,773 s on 16 vCPUs (Intel Xeon)."]}